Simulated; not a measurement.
{"formula": "Cu2WS4", "space_group": "P-42m", "property": "Seebeck coefficient against doping and temperature", "of": {"carriers": "electrons"}, "method": {"name": "Boltzmann equation at a constant relaxation time, on r²SCAN's bands with spin–orbit coupling and without rVV10", "program": "The DFT code and BoltzTraP2 26.3.1", "known_error": "In our only tests with gaps over 1 eV in r²SCAN, on three oxides and TiCoSb, whose gaps reach 2.2 eV, it fell short of all 14 measured coefficients, typically by a third."}, "notes": ["BoltzTraP2 interpolated the bands from 127 k-points that symmetry leaves distinct, and misses further points near the edges by about 1 meV.", "Each mass is that of one parabolic band with as many electrons and the same conductivity or Seebeck coefficient.", "The values without an axis are for grains of all orientations side by side.", "While one sign of carrier conducts, the coefficient depends on how the relaxation time changes with energy, and not on its length. The second set of values has scattering in proportion to the density of states, which in doped crystals missed measurements by more, nearly always falling short, and sometimes had the wrong sign.", "The highest power factor is sought among the dopings of 10¹⁷ to 10²¹ per cm³ that give the coefficient the carriers' own sign, and leave the Fermi level within 0.5 eV of the gap.", "Doping only moves the Fermi level in the static crystal's bands, which is crude at 10²¹ per cm³. Phonon drag and polarons are left out, and whether the crystal can be so doped or so heated isn't calculated.", "The remaining notes are on the crystal's structure and ground state.", "r²SCAN+rVV10 puts Cu's and Ag's filled d levels too high, so such a compound's gap is typically 0.6 to 1.1 eV too narrow, and can close."], "caution": "Some of these results are doubtful; see the notes after them.", "values": {"net_doping_per_cm3": [1e+18, 1e+19, 1e+20, 1e+21], "seebeck_coefficient_microvolt_per_K": {"300 K": [-577, -380, -190, -64], "600 K": [-672, -474, -279, -115], "900 K": [-724, -530, -334, -152]}, "seebeck_coefficient_with_scattering_by_density_of_states_microvolt_per_K": {"300 K": [-531, -333, -146, -5], "600 K": [-608, -410, -214, -41], "900 K": [-655, -459, -262, -79]}, "seebeck_coefficient_by_axis_microvolt_per_K": {"a": {"300 K": [-574, -377, -188, -64], "600 K": [-669, -471, -277, -114], "900 K": [-720, -528, -332, -151]}, "c": {"300 K": [-581, -383, -193, -63], "600 K": [-674, -476, -282, -116], "900 K": [-727, -532, -336, -154]}}, "conductivity_over_relaxation_time_1e18_per_ohm_m_s": {"300 K": [0.022, 0.22, 2.2, 20], "600 K": [0.02, 0.2, 2.0, 17], "900 K": [0.017, 0.17, 1.6, 14]}, "conductivity_over_relaxation_time_by_axis_1e18_per_ohm_m_s": {"a": {"300 K": [0.019, 0.19, 1.9, 16], "600 K": [0.017, 0.17, 1.7, 14], "900 K": [0.014, 0.14, 1.3, 11]}, "c": {"300 K": [0.029, 0.29, 3.0, 27], "600 K": [0.027, 0.27, 2.7, 23], "900 K": [0.023, 0.23, 2.3, 19]}}, "undoped_seebeck_coefficient_microvolt_per_K": {"900 K": 32}, "undoped_seebeck_coefficient_with_scattering_by_density_of_states_microvolt_per_K": {"900 K": -217}, "undoped_seebeck_coefficient_by_axis_microvolt_per_K": {"a": {"900 K": 192}, "c": {"900 K": -261}}, "undoped_conductivity_over_relaxation_time_1e18_per_ohm_m_s": {"900 K": 0.0016}, "undoped_conductivity_over_relaxation_time_by_axis_1e18_per_ohm_m_s": {"a": {"900 K": 0.0016}, "c": {"900 K": 0.0017}}, "undoped_carriers_of_each_sign_per_cm3": {"900 K": 4.7e+16}, "fermi_level_above_the_conduction_band_bottom_eV": {"300 K": [-0.11, -0.05, 0.02, 0.17], "600 K": [-0.28, -0.16, -0.03, 0.14], "900 K": [-0.47, -0.3, -0.11, 0.1]}, "conductivity_mass_in_electron_masses": {"300 K": [1.3, 1.3, 1.3, 1.4], "600 K": [1.4, 1.4, 1.4, 1.7], "900 K": [1.7, 1.7, 1.7, 2.0]}, "seebeck_mass_in_electron_masses": {"300 K": [1.9, 1.9, 1.9, 2.2], "600 K": [2.0, 2.0, 2.0, 2.1], "900 K": [2.1, 2.1, 2.1, 2.1]}, "highest_power_factor_over_relaxation_time_1e10_W_per_m_K2_s": {"300 K": 8.8, "600 K": 23, "900 K": 33}, "doping_at_that_power_factor_per_cm3": {"300 K": 2e+20, "600 K": 6e+20, "900 K": 8e+20}, "seebeck_coefficient_at_that_power_factor_microvolt_per_K": {"300 K": -130, "600 K": -145, "900 K": -169}, "gap_of_these_bands_eV": 1.44}, "structure": {"cell": {"a": 5.384, "c": 5.188}, "sites": [["Cu", "2e", 0.5, 0, 0], ["W", "1a", 0, 0, 0], ["S", "4n", 0.2394, 0.2394, 0.2487]], "relaxed_in": "r²SCAN+rVV10", "starting_structure": "a calculated one from the Materials Project"}, "ground_state": {"method": "r²SCAN+rVV10", "program": "dft", "energy_above_hull_meV_per_atom": 46, "magnetic_order": "none"}, "notes_on_the_results": {"notes": ["The bands have a gap of 1.44 eV, against a gap of 1.47 eV without spin–orbit coupling.", "Within 0.3 eV of their bottom, the conduction bands have minima at X (2 valleys), at Z (one valley, 0.20 eV higher) and at Γ (one valley, in one spin–orbit branch, 0.24 eV higher). Valleys with a barrier of under 15 meV between them count as one. Where the coupling parts the spins, a valley that is named for a point may lie beside it.", "The undoped values hang on the gap, and the coefficient above all on the assumption that electrons and holes have the same relaxation time. At 900 K the two sets disagree even in its sign, so the bands alone don't settle it. At 900 K they hold only for a perfect crystal, since a real one's defects can outnumber so few carriers. At 300 and 600 K the gap is too wide for the sums to give them.", "The remaining notes are on the crystal's structure and ground state.", "Another structure of this formula, a measured one (COD 7117863) in space group I-42m, lies 7 meV per atom below the crystal."]}, "run_times": {"this_property": ["r²SCAN single point, 2 runs (7 atoms): 8 s (54 k-points) and 13 s (250 k-points) on 4 vCPUs (AMD EPYC).", "r²SCAN single point with band energies, 2 runs (7 atoms, 54 k-points): 7 s (bands at 28 k-points) and 11 s (bands at 59 k-points) on 4 vCPUs (AMD EPYC).", "r²SCAN+SOC single point with band energies, 2 runs (7 atoms, 54 k-points): 11 s (bands at 36 k-points) and 22 s (bands at 115 k-points) on 16 vCPUs (AMD EPYC).", "r²SCAN+SOC single point with band energies (7 atoms, 54 k-points, bands at 16 k-points): 13 s on 4 vCPUs (AMD EPYC).", "BoltzTraP2, band interpolation and Boltzmann transport (7 atoms, 14 bands, 127 irreducible k-points): 6 s on 4 vCPUs (Intel Xeon).", "BoltzTraP2, band interpolation and search for valleys (7 atoms, 14 bands, 127 irreducible k-points): 2 s on 4 vCPUs (Intel Xeon).", "Together these used 13 vCPU-minutes."]}}